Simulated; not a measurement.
{"formula": "Ba4O3", "space_group": "P-43m", "property": "self-trapping of a carrier as a small polaron", "of": {"carrier": "electron"}, "method": {"name": "r²SCAN+rVV10 supercell at one k-point, searched from several distortions in PBEsol, with the carrier's self-interaction avoided by taking its energy from an orbital of the distorted, neutral cell and its forces from a run with a twentieth of it", "program": "VASP 6.6.1, with our DFT code for the permittivities", "known_error": "In 34 cases in oxides and halides, of which only three were free holes, it agreed with measurement on whether a carrier traps itself."}, "notes": ["A starting distortion around a single atom was calculated for Ba, and for no other element."], "caution": "The crystal's structure or ground state is in some doubt; see the notes after the results.", "values": {"trapping_energy_eV": 0.0}, "structure": {"cell": {"a": 6.029}, "sites": [["Ba", "4e", 0.2673, 0.2673, 0.2673], ["O", "3c", 0, 0.5, 0.5]], "relaxed_in": "r²SCAN+rVV10", "starting_structure": "a calculated one from the Alexandria database"}, "ground_state": {"method": "r²SCAN+rVV10", "program": "our DFT code", "energy_above_hull_meV_per_atom": 123, "magnetic_order": "none"}, "notes_on_the_results": {"notes": ["The supercell has 56 atoms, and its images lie 12.1 Å apart. In that cell, at one mean-value k-point, away from Γ, VASP relaxed one starting distortion with PBEsol, in which it never bound the electron, and then that one with r²SCAN+rVV10. In r²SCAN+rVV10, at that k-point, the undistorted cell's lowest empty orbital is 80% on Ba and 20% on O, counting only what lies within spheres about the atoms, which would miss much of it if it is s-like.", "No self-trapped electron was found. From the likeliest starting structure it spread too far to count as localised in both functionals, even when the forces that it exerts on the atoms were artificially increased. So the trapping energy is given as 0. A large polaron, wider than the cell, isn't ruled out.", "The remaining notes are on the crystal's structure and ground state.", "Another structure of this formula, one from Alexandria in space group R-3m, lies 79 meV per atom below the crystal.", "In r²SCAN+rVV10, a gap as narrow as this crystal's is often half the real one, or less."]}, "run_times": {"this_property": ["Our DFT code, r²SCAN single point, 2 runs (7 atoms): 7 s (54 k-points) and 9 s (256 k-points) on 4 vCPUs (AMD EPYC).", "Our DFT code, r²SCAN single point with band energies, 3 runs (7 atoms, 5×5×5 k-mesh): from 8 s (bands at 10 k-points) to 16 s (bands at 28 k-points) on 4 vCPUs (AMD EPYC), summing to 38 s.", "Our DFT code, r²SCAN DFPT permittivity and Born charges with their ground state (7 atoms, 54 k-points): 60 s on 4 vCPUs (Intel Xeon).", "Our DFT code, r²SCAN DFPT Γ-point phonons with their ground state (7 atoms, 54 k-points): 5.2 min on 4 vCPUs (Intel Xeon)."]}}